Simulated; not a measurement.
{"subject": "A step of wet etching: the Hf–O bond of Hf(OH)₃–OHf(OH)₃, attacked in water by HF, with 6 further water molecules", "context": "The cluster is a free molecule that stands for one site of HfO₂, with no lattice to hold it. A metal starts with at most four neighbours here, fewer than it has in many solids, and so may react far more easily than its film. Its levels include its uptake of water, which is taken to be fast, so they aren't like for like with a nonmetal's. It can take up only the case's own few waters, which it shares with any second metal, so it may still have too few. The etchant is met in dilute HF. Clusters and etchants are crossed systematically, so this needn't be a workable etch, and one step's rate isn't a film's etch rate.", "cluster_smiles": "[OH][Hf]([OH])([OH])[O:2][Hf:1]([OH])([OH])[OH]", "etchant_smiles": "[FH:3]", "numbered_atoms": "1 is the centre, 2 leaves it, and 3 or an atom like it attacks. Protons on N, O, S and halogens are free to move, so the names are of the starting forms.", "total_charge": 0, "method": {"search": "A learned potential (OrbMol-v2), with a correction for the solvent that we fitted to DFT, searched at random for the complexes, intermediates and saddles, with protons passing directly or by way of the other molecules. It kept only paths on which the named etchant breaks the named bond, though a water may bind the centre too, and which leave the cluster's other bonds whole. So an attack by another of the molecules, on another bond or on a capping group may be faster. It also left out structures with a further bridge to a metal, which can be much lower. Most of that search ran on a quicker network that we taught to copy the potential, which then refined the lowest. A second search tried more of the waters on each metal, and other ways of sharing them and their protons, at the minima and saddles of the likelier paths, and a third did so again at those that then seemed to decide the barrier. DFT converged those that seemed clearly lower, and ωB97M-V chose among them. B3LYP-D4 binds each of a metal's ligands about 10 kJ/mol more weakly than ωB97M-V. That, and its liking for H₃O⁺, were then allowed for in choosing those forms, the paths and the side wells. All structures are closed shells, so no path by way of radicals, or of the solid's own electrons and holes, was searched.", "structures_and_vibrations": "B3LYP-D4 in PySCF, in a C-PCM continuum of water with SMD's radii (but at least 2 Å for metals), then converged the lowest candidates, followed each saddle downhill to both its ends by relaxations in short steps, and gave the vibrations, by differences of its forces. Its basis is def2-SVP on H to F, and def2-TZVP on heavier atoms without the main groups' f functions, with diffuse functions on N, chalcogens and halogens. Every structure, vibration and energy here is from DFT or beyond. ", "energies": "Final energies are single points by PySCF, in the def2-TZVPD basis with density fitting, in SMD's continuum of water at 25 °C, with SMD18's radii for Br and I and at least 2 Å for each metal. Elements past Kr have def2's scalar-relativistic core potentials, and there is no other relativity, no spin–orbit coupling and no counterpoise correction. The second continuum is C-PCM, with 1.2 times the van der Waals radii (1.32 Å for H, and at least 2.4 Å for metals) and no surface tensions. The values in a vacuum are on the same structures. There most ions with two or more negative charges don't bind their last electrons, which only the basis holds in. CCSD(T) is a composite estimate of its basis limit in a vacuum, with ωB97M-V's solvation energy added: Hartree–Fock in quadruple zeta, MP2's correlation extrapolated from triple and quadruple zeta (both by PySCF), and Psi4's DLPNO-CCSD(T) less its local MP2 in triple zeta, with its normal cut-offs, but for a tight one on pairs and looser ones on triples. The bases are jun-cc-pV(n+d)Z for H, B to F and Al to Cl, cc-pwCVnZ for the d block, and aug-cc-pwCVnZ less its highest diffuse shell for the heavier p block, with core potentials from Cu on. The d block's outer cores and the heavier p block's d shells are correlated, and other cores are frozen. On 14 small reactions of ours, the local approximation was 0.014 eV (0.6% of their mean size) from canonical CCSD(T) on average, and at most 0.04 eV (3%), and bound every complex a little too weakly.", "charges_and_bond_orders": "Charges, Wiberg's bond orders (both in intrinsic atomic orbitals) and frontier levels are ωB97M-V's in SMD. Atoms are numbered by their lines in that point's own structure, and angles are in degrees.", "free_energies": "A free energy adds to each method's energy the zero-point and thermal terms of a rigid rotor and harmonic oscillator, with Grimme's free-rotor entropy for soft modes, at 1 mol/L. Each state is the lowest arrangement that was found for it, with no symmetry number or entropy of conformers, so values are for one bond. Changes of conformer and of hydrogen bonds, the moves of protons away from an intermediate's centre or within the reactants' and products' complexes, and a metal's uptake of water are all taken to be fast.", "barriers_and_rates": "The barrier is the largest rise in free energy along the path, from the separate reactants, their complex, or any intermediate that is reached before that rise's top. B3LYP-D4, with estimated thermal terms, judges which minima off the path are so reached. But where such a minimum seemed deep enough to raise the barrier, and its way in lay within about 30 kJ/mol of that top, ωB97M-V at 25 °C settles it for all methods. Every method's barrier is along the path that is lowest by ωB97M-V, which needn't be its own lowest. Rates are Eyring's, with no tunnelling or recrossing. The continuum is that of pure water at 25 °C at every temperature, which is a rough stand-in for a hot or concentrated bath, and its own entropy is counted in the energy. Bringing molecules together costs a gas's entropy here, so a barrier from the separate reactants probably grows too fast with temperature, by roughly 15 kJ/mol in 100 K, and these rates give no reliable activation energy."}, "known_errors": "These calculations missed their check against measurements, in every method. On 31 measured rates of molecules in water, ωB97M-V's barriers are 13 kJ/mol (17%) off on average, which is over a hundredfold in rate. It orders 49 of 53 clearly different pairs of molecules' rates rightly, but its differences are about as far off as the measured ones are large. Against 19 etch rates of Si, Ge and their compounds, each taken as one site's barrier, it's 27 kJ/mol (30%) off, and orders only 16 of 21 clear pairs rightly, so it doesn't predict selectivities. Its 22 activation energies are 30 kJ/mol (51%) too low on average. No molecule tested an oxidation, fluoride's attack on Si, or any bond of Si or Ge but Si–O, and nothing tested HfO₂, ZrO₂, a low-k film or any III–V compound but AlN. For metals, ωB97M-V's barriers are 15 kJ/mol (29%) too low on average for eight exchanges on dissolved Al and Ga. Against nine etch rates of metals' oxides they are 44 (54%) too low, and order only 8 of 14 clear pairs rightly. In our own tests, three new searches in place of the one, with an earlier and less thorough way of following them up, moved 102 barriers by 4 kJ/mol (6%) on average, 13 of them by over 10, and by at most 26. Converging and vibrating the structures again in a triple-zeta basis on every atom moved 21 smaller cases' barriers by 1.2 kJ/mol (1.4%) on average, and by at most 4. The forces leave out the grid's response. Adding it, on a finer grid, moved 34 structures' free energies by 0.3 kJ/mol on average (0.4% of a typical barrier), and by at most 3.", "separate_reactants": {"about": "The zero of every level is the cluster alone at 1 mol/L, and the etchant together with its waters at 1 mol/L, each in the continuum. Its metal has taken up no more water there, so the other levels include any that it then binds.", "cluster": {"centre": "Hf6", "centre's_charge": 1.86, "centre's_neighbours": [{"atoms": "Hf6–O5", "group": "O(Hf), which leaves", "length_ang": 1.968, "bond_order": 0.92, "charge": -0.86, "hydrogen_bonds_accepted": 0}, {"atoms": "Hf6–O7", "group": "OH", "length_ang": 1.984, "bond_order": 0.88, "charge": -0.87, "hydrogen_bonds_accepted": 0, "angle_from_the_leaving_atom": 113}, {"atoms": "Hf6–O8", "group": "OH", "length_ang": 2.009, "bond_order": 0.8, "charge": -0.87, "hydrogen_bonds_accepted": 1, "angle_from_the_leaving_atom": 103}, {"atoms": "Hf6–O9", "group": "OH", "length_ang": 1.998, "bond_order": 0.85, "charge": -0.88, "hydrogen_bonds_accepted": 0, "angle_from_the_leaving_atom": 109}], "highest_filled_eV": -10.87, "lowest_empty_eV": 0.514}, "etchant_with_its_waters": {"molecules": "HF + 6 H₂O", "highest_filled_eV": -11.589}}, "mechanism": "binding first: the metal takes a new group, beside its waters or in place of one, and the bond breaks afterwards", "lowest_path_found": [{"point": "the reactants' complex", "molecules": "Hf₂H₁₅O₁₁⁺ + F⁻ + 2 H₂O", "free_energy_at_25_C_kJ_per_mol": {"ωB97M-V": -133.8, "PBE0-D3(BJ)": -100.1, "r²SCAN-D4": -124.6, "LC-ωPBE-D3(BJ)": -128.1, "ωB97M-V in C-PCM": -176.9}, "energy_without_thermal_terms_by_ωB97M-V_kJ_per_mol": -225.9, "centre": "Hf6", "centre's_charge": 1.72, "centre's_neighbours": [{"atoms": "Hf6–O5", "group": "OH(Hf), which leaves", "length_ang": 2.162, "bond_order": 0.47, "charge": -0.82, "hydrogen_bonds_accepted": 0}, {"atoms": "Hf6–O7", "group": "OH₂", "length_ang": 2.275, "bond_order": 0.34, "charge": -0.72, "hydrogen_bonds_accepted": 0, "angle_from_the_leaving_atom": 78}, {"atoms": "Hf6–O8", "group": "OH", "length_ang": 2.064, "bond_order": 0.68, "charge": -0.84, "hydrogen_bonds_accepted": 1, "angle_from_the_leaving_atom": 92}, {"atoms": "Hf6–O9", "group": "OH", "length_ang": 2.014, "bond_order": 0.84, "charge": -0.89, "hydrogen_bonds_accepted": 0, "angle_from_the_leaving_atom": 88}, {"atoms": "Hf6–O11", "group": "OH₂", "length_ang": 2.284, "bond_order": 0.34, "charge": -0.72, "hydrogen_bonds_accepted": 0, "angle_from_the_leaving_atom": 80}, {"atoms": "Hf6–O14", "group": "OH", "length_ang": 1.978, "bond_order": 0.94, "charge": -0.82, "hydrogen_bonds_accepted": 0, "angle_from_the_leaving_atom": 164}]}, {"point": "saddle 1", "what": "Between the two ends of its descents, Hf6–F10 forms.", "unstable_mode_per_cm": "116i", "that_mode_mostly_changes": ["Hf6–F10"], "free_energy_at_25_C_kJ_per_mol": {"ωB97M-V": -107.9, "PBE0-D3(BJ)": -71.7, "r²SCAN-D4": -97.7, "LC-ωPBE-D3(BJ)": -101.1, "ωB97M-V in C-PCM": -144.6}, "energy_without_thermal_terms_by_ωB97M-V_kJ_per_mol": -199.7, "centre": "Hf6", "centre's_charge": 1.74, "centre's_neighbours": [{"atoms": "Hf6–O5", "group": "OH(Hf), which leaves", "length_ang": 2.181, "bond_order": 0.44, "charge": -0.8, "hydrogen_bonds_accepted": 0}, {"atoms": "Hf6–O7", "group": "OH₂", "length_ang": 2.342, "bond_order": 0.31, "charge": -0.72, "hydrogen_bonds_accepted": 0, "angle_from_the_leaving_atom": 87}, {"atoms": "Hf6–O8", "group": "OH", "length_ang": 2.047, "bond_order": 0.75, "charge": -0.84, "hydrogen_bonds_accepted": 1, "angle_from_the_leaving_atom": 93}, {"atoms": "Hf6–O9", "group": "OH", "length_ang": 2.025, "bond_order": 0.81, "charge": -0.9, "hydrogen_bonds_accepted": 0, "angle_from_the_leaving_atom": 91}, {"atoms": "Hf6–F10", "group": "F", "length_ang": 2.884, "bond_order": 0.1, "charge": -0.7, "hydrogen_bonds_accepted": 2, "angle_from_the_leaving_atom": 77}, {"atoms": "Hf6–O11", "group": "OH₂", "length_ang": 2.279, "bond_order": 0.35, "charge": -0.76, "hydrogen_bonds_accepted": 0, "angle_from_the_leaving_atom": 80}, {"atoms": "Hf6–O14", "group": "OH", "length_ang": 2.022, "bond_order": 0.82, "charge": -0.88, "hydrogen_bonds_accepted": 0, "angle_from_the_leaving_atom": 164}]}, {"point": "intermediate 1", "what": "an intermediate with the bond whole, and a new group other than water on the metal", "molecules": "Hf₂H₁₃O₁₀F + 3 H₂O", "free_energy_at_25_C_kJ_per_mol": {"ωB97M-V": -172.0, "PBE0-D3(BJ)": -135.3, "r²SCAN-D4": -159.6, "LC-ωPBE-D3(BJ)": -165.2, "ωB97M-V in C-PCM": -211.0}, "energy_without_thermal_terms_by_ωB97M-V_kJ_per_mol": -264.7, "centre": "Hf6", "centre's_charge": 1.78, "centre's_neighbours": [{"atoms": "Hf6–O5", "group": "OH(Hf), which leaves", "length_ang": 2.159, "bond_order": 0.48, "charge": -0.81, "hydrogen_bonds_accepted": 0}, {"atoms": "Hf6–O7", "group": "OH", "length_ang": 2.059, "bond_order": 0.7, "charge": -0.84, "hydrogen_bonds_accepted": 1, "angle_from_the_leaving_atom": 85}, {"atoms": "Hf6–O8", "group": "OH", "length_ang": 2.076, "bond_order": 0.68, "charge": -0.88, "hydrogen_bonds_accepted": 1, "angle_from_the_leaving_atom": 86}, {"atoms": "Hf6–O9", "group": "OH₂", "length_ang": 2.275, "bond_order": 0.36, "charge": -0.73, "hydrogen_bonds_accepted": 0, "angle_from_the_leaving_atom": 84}, {"atoms": "Hf6–F10", "group": "F", "length_ang": 2.007, "bond_order": 0.67, "charge": -0.59, "hydrogen_bonds_accepted": 0, "angle_from_the_leaving_atom": 175}, {"atoms": "Hf6–O11", "group": "OH", "length_ang": 2.094, "bond_order": 0.62, "charge": -0.86, "hydrogen_bonds_accepted": 1, "angle_from_the_leaving_atom": 93}]}, {"point": "saddle 2", "what": "Between the two ends of its descents, Hf6–O5 breaks.", "unstable_mode_per_cm": "78i", "that_mode_mostly_changes": ["O5–Hf6"], "free_energy_at_25_C_kJ_per_mol": {"ωB97M-V": -119.0, "PBE0-D3(BJ)": -79.8, "r²SCAN-D4": -107.5, "LC-ωPBE-D3(BJ)": -109.9, "ωB97M-V in C-PCM": -168.9}, "energy_without_thermal_terms_by_ωB97M-V_kJ_per_mol": -206.2, "centre": "Hf6", "centre's_charge": 1.76, "centre's_neighbours": [{"atoms": "Hf6–O5", "group": "OH(Hf), which leaves", "length_ang": 2.962, "bond_order": 0.1, "charge": -0.85, "hydrogen_bonds_accepted": 1}, {"atoms": "Hf6–O7", "group": "OH", "length_ang": 2.004, "bond_order": 0.88, "charge": -0.85, "hydrogen_bonds_accepted": 0, "angle_from_the_leaving_atom": 156}, {"atoms": "Hf6–O8", "group": "OH", "length_ang": 2.064, "bond_order": 0.69, "charge": -0.83, "hydrogen_bonds_accepted": 1, "angle_from_the_leaving_atom": 69}, {"atoms": "Hf6–O9", "group": "OH", "length_ang": 2.084, "bond_order": 0.62, "charge": -0.88, "hydrogen_bonds_accepted": 1, "angle_from_the_leaving_atom": 85}, {"atoms": "Hf6–F10", "group": "F", "length_ang": 2.022, "bond_order": 0.62, "charge": -0.61, "hydrogen_bonds_accepted": 0, "angle_from_the_leaving_atom": 79}, {"atoms": "Hf6–O11", "group": "OH₂", "length_ang": 2.346, "bond_order": 0.3, "charge": -0.69, "hydrogen_bonds_accepted": 0, "angle_from_the_leaving_atom": 126}, {"atoms": "Hf6–O13", "group": "OH₂", "length_ang": 2.271, "bond_order": 0.36, "charge": -0.74, "hydrogen_bonds_accepted": 0, "angle_from_the_leaving_atom": 56}]}, {"point": "the products' complex", "molecules": "HfH₈O₆ + HfH₇O₅F + 2 H₂O", "free_energy_at_25_C_kJ_per_mol": {"ωB97M-V": -154.6, "PBE0-D3(BJ)": -120.7, "r²SCAN-D4": -145.5, "LC-ωPBE-D3(BJ)": -151.0, "ωB97M-V in C-PCM": -199.6}, "energy_without_thermal_terms_by_ωB97M-V_kJ_per_mol": -232.1, "centre": "Hf6", "centre's_charge": 1.76, "centre's_neighbours": [{"atoms": "Hf6–O5", "group": "OH(Hf), which leaves", "length_ang": 4.275, "bond_order": 0, "charge": -0.84, "hydrogen_bonds_accepted": 1}, {"atoms": "Hf6–O7", "group": "OH", "length_ang": 2.012, "bond_order": 0.84, "charge": -0.87, "hydrogen_bonds_accepted": 0}, {"atoms": "Hf6–O8", "group": "OH₂", "length_ang": 2.283, "bond_order": 0.35, "charge": -0.73, "hydrogen_bonds_accepted": 0}, {"atoms": "Hf6–O9", "group": "OH", "length_ang": 2.116, "bond_order": 0.55, "charge": -0.84, "hydrogen_bonds_accepted": 2}, {"atoms": "Hf6–F10", "group": "F", "length_ang": 2.019, "bond_order": 0.63, "charge": -0.61, "hydrogen_bonds_accepted": 0}, {"atoms": "Hf6–O11", "group": "OH", "length_ang": 2.018, "bond_order": 0.83, "charge": -0.88, "hydrogen_bonds_accepted": 0}, {"atoms": "Hf6–O13", "group": "OH₂", "length_ang": 2.235, "bond_order": 0.39, "charge": -0.72, "hydrogen_bonds_accepted": 0}]}], "barrier": {"at_25_C_kJ_per_mol": {"ωB97M-V": 53.0, "PBE0-D3(BJ)": 55.4, "r²SCAN-D4": 52.1, "LC-ωPBE-D3(BJ)": 55.3, "ωB97M-V in C-PCM": 42.1}, "range_over_the_methods_kJ_per_mol": 13.3, "that_range_as_percent_of_ωB97M-V's_barrier": 25, "by_ωB97M-V_it_runs": "from intermediate 1 to saddle 2", "its_parts_by_ωB97M-V_kJ_per_mol": {"energy_in_a_vacuum": 61.8, "the_continuum": -3.4, "zero_point_energy": -4.5, "thermal_enthalpy": 0.1, "minus_T_times_entropy": -1.1}, "the_same_rise_by_the_structures'_B3LYP-D4_kJ_per_mol": 54.6}, "rates": [{"celsius": 25, "barrier_by_ωB97M-V_kJ_per_mol": 53.0, "log10_of_the_rate_per_second_with_1_mol_per_L_of_etchant": {"ωB97M-V": 3.5, "PBE0-D3(BJ)": 3.1, "r²SCAN-D4": 3.7, "LC-ωPBE-D3(BJ)": 3.1, "ωB97M-V in C-PCM": 5.4}}, {"celsius": 80, "barrier_by_ωB97M-V_kJ_per_mol": 52.7, "log10_of_the_rate_per_second_with_1_mol_per_L_of_etchant": {"ωB97M-V": 5.1, "PBE0-D3(BJ)": 4.7, "r²SCAN-D4": 5.2, "LC-ωPBE-D3(BJ)": 4.7, "ωB97M-V in C-PCM": 6.7}}], "other_minima": [{"point": "intermediate 2", "what": "an intermediate with the bond whole, and a new group other than water on the metal", "molecules": "Hf₂H₁₃O₁₀F + 3 H₂O", "free_energy_at_25_C_kJ_per_mol": {"ωB97M-V": -156.9, "PBE0-D3(BJ)": -122.1, "r²SCAN-D4": -146.5, "LC-ωPBE-D3(BJ)": -149.0, "ωB97M-V in C-PCM": -204.9}, "energy_without_thermal_terms_by_ωB97M-V_kJ_per_mol": -254.8, "centre": "Hf6", "centre's_charge": 1.73, "centre's_neighbours": [{"atoms": "Hf6–O5", "group": "O(Hf), which leaves", "length_ang": 1.979, "bond_order": 0.89, "charge": -0.88, "hydrogen_bonds_accepted": 0}, {"atoms": "Hf6–O7", "group": "OH", "length_ang": 2.043, "bond_order": 0.75, "charge": -0.84, "hydrogen_bonds_accepted": 1, "angle_from_the_leaving_atom": 98}, {"atoms": "Hf6–O9", "group": "OH₂", "length_ang": 2.3, "bond_order": 0.33, "charge": -0.72, "hydrogen_bonds_accepted": 0, "angle_from_the_leaving_atom": 87}, {"atoms": "Hf6–F10", "group": "F", "length_ang": 2.045, "bond_order": 0.59, "charge": -0.63, "hydrogen_bonds_accepted": 0, "angle_from_the_leaving_atom": 165}, {"atoms": "Hf6–O11", "group": "OH", "length_ang": 2.075, "bond_order": 0.65, "charge": -0.83, "hydrogen_bonds_accepted": 2, "angle_from_the_leaving_atom": 91}, {"atoms": "Hf6–O14", "group": "OH₂", "length_ang": 2.281, "bond_order": 0.35, "charge": -0.71, "hydrogen_bonds_accepted": 0, "angle_from_the_leaving_atom": 86}]}], "ways_into_side_wells": [{"from": "intermediate 1", "to": "intermediate 2", "point": "saddle 3", "what": "Between the two ends of its descents, H29 moves from O13 to O1 and H32 moves from O5 to O13.", "unstable_mode_per_cm": "346i", "that_mode_mostly_changes": ["O13–H32", "O5–H32"], "free_energy_at_25_C_kJ_per_mol": {"ωB97M-V": -136.5, "PBE0-D3(BJ)": -110.9, "r²SCAN-D4": -136.7, "LC-ωPBE-D3(BJ)": -135.4, "ωB97M-V in C-PCM": -179.8}, "energy_without_thermal_terms_by_ωB97M-V_kJ_per_mol": -216.4, "centre": "Hf6", "centre's_charge": 1.78, "centre's_neighbours": [{"atoms": "Hf6–O5", "group": "OH(Hf), which leaves", "length_ang": 2.084, "bond_order": 0.6, "charge": -0.84, "hydrogen_bonds_accepted": 0}, {"atoms": "Hf6–O7", "group": "OH₂", "length_ang": 2.262, "bond_order": 0.36, "charge": -0.72, "hydrogen_bonds_accepted": 0, "angle_from_the_leaving_atom": 83}, {"atoms": "Hf6–O8", "group": "OH", "length_ang": 2.002, "bond_order": 0.86, "charge": -0.86, "hydrogen_bonds_accepted": 0, "angle_from_the_leaving_atom": 97}, {"atoms": "Hf6–O9", "group": "OH", "length_ang": 2.062, "bond_order": 0.69, "charge": -0.85, "hydrogen_bonds_accepted": 1, "angle_from_the_leaving_atom": 94}, {"atoms": "Hf6–F10", "group": "F", "length_ang": 2.011, "bond_order": 0.65, "charge": -0.59, "hydrogen_bonds_accepted": 0, "angle_from_the_leaving_atom": 162}, {"atoms": "Hf6–O11", "group": "OH₂", "length_ang": 2.274, "bond_order": 0.34, "charge": -0.73, "hydrogen_bonds_accepted": 0, "angle_from_the_leaving_atom": 83}], "other_changing_bonds": [{"atoms": "O1–H29", "length_ang": 1.036, "bond_order": 0.63}, {"atoms": "O5–H32", "length_ang": 1.117, "bond_order": 0.51}, {"atoms": "O13–H29", "length_ang": 1.517, "bond_order": 0.21}, {"atoms": "O13–H32", "length_ang": 1.341, "bond_order": 0.32}]}], "net_reaction": {"about": "That bond's reaction with the neutral reagent, between separate molecules in the continuum with no explicit water, each at 1 mol/L but for water, which is pure. Against eight measured equilibria, ωB97M-V's net reactions are 28 kJ/mol (109%) too favourable for the four in which HF replaces a borate's OH, and 6 (47%) off on average for the rest. Against the NBS tables (Wagman et al., J. Phys. Chem. Ref. Data 11, Suppl. 2, 1982), ωB97M-V in SMD hydrates a lone HF 14 kJ/mol (43%) too weakly, and a water 4 kJ/mol (16%) too strongly, which by itself makes the side with HF too high.", "smiles": "F + [OH][Hf]([OH])([OH])[O][Hf]([OH])([OH])[OH] >> [OH][Hf]([OH])([OH])[F] + [OH][Hf]([OH])([OH])[OH]", "free_energy_at_25_C_kJ_per_mol": {"ωB97M-V": -49.7, "PBE0-D3(BJ)": -47.3, "r²SCAN-D4": -50.1, "LC-ωPBE-D3(BJ)": -52.9, "CCSD(T)": -40.8, "ωB97M-V in C-PCM": -46.7}, "energy_without_thermal_terms_by_ωB97M-V_kJ_per_mol": -29.5}, "other_saddles_or_held_points": {"about": "These are the structures' own B3LYP-D4 energies, with no thermal terms, above the reactants' complex. None is on the paths above.", "list": [{"between": ["intermediate 1", "an intermediate with the bond whole, and a new group other than water on the metal"], "is_a_saddle": true, "energy_kJ_per_mol": 13.7, "changing_bonds_ang": ["O–H 1.21", "O–H 1.22", "O–H 1.62"]}, {"between": ["the products' complex", "an intermediate with the bond whole, and a new group other than water on the metal"], "is_a_saddle": true, "energy_kJ_per_mol": 30.2, "changing_bonds_ang": ["O–Hf 2.81"]}, {"between": ["the reactants' complex", "intermediate 2"], "is_a_saddle": true, "energy_kJ_per_mol": 42.2, "changing_bonds_ang": ["Hf–F 2.79"]}]}, "starts_in_the_search": 10141, "series": ["M(OH)₃–OM(OH)₃, in which what changes is the element M", "Hf(OH)₃ bound to a metal through O, in which what changes is the group that leaves", "Hf(OH)₃–OHf(OH)₃ with each etchant"], "structures_ang": {"the separate cluster": ["O -1.800 1.002 2.934", "Hf -0.548 -0.175 1.911", "O -1.511 -1.560 0.855", "O 0.728 -0.978 3.224", "O 0.408 0.819 0.498", "Hf 0.603 0.547 -1.441", "O 2.437 0.015 -1.981", "O -0.698 -0.933 -1.832", "O 0.066 2.229 -2.377", "H -2.575 1.449 2.565", "H -1.360 -1.530 -0.115", "H 1.362 -1.684 3.034", "H 3.184 -0.222 -1.414", "H -0.691 -1.492 -2.621", "H 0.396 2.512 -3.241"], "the reactants' complex": ["O -1.043 -2.394 0.793", "Hf 0.199 -1.884 -0.755", "O 1.971 -2.157 0.215", "O 1.382 -0.852 -2.443", "O 0.058 0.153 -0.125", "Hf -1.494 1.537 0.467", "O -1.825 -0.186 1.915", "O -2.861 0.668 -0.813", "O -0.737 2.830 -0.879", "F 1.700 1.533 -1.628", "O 0.144 2.115 1.950", "O -1.587 -1.243 -2.013", "O 0.170 -3.538 -1.844", "O -2.722 2.681 1.513", "O 3.308 -0.375 1.726", "O 2.523 2.106 0.845", "H -1.729 -3.069 0.698", "H 2.576 -2.874 -0.019", "H 0.984 -0.890 -3.326", "H -1.581 -1.099 1.542", "H -2.160 -0.516 -1.592", "H 0.103 2.596 -1.319", "H 0.729 0.702 -0.606", "H 0.006 2.949 2.424", "H 1.076 2.151 1.553", "H -2.180 -1.931 -2.350", "H -3.721 0.376 -0.479", "H -0.021 -3.995 -2.669", "H -2.708 -0.261 2.309", "H 2.856 1.228 1.160", "H -3.101 3.101 2.291", "H 3.001 -0.501 2.636", "H 2.798 -1.041 1.187", "H 1.577 0.122 -2.250", "H 2.310 1.959 -0.111"], "saddle 1": ["O -0.502 -2.399 1.206", "Hf 0.669 -1.766 -0.358", "O 2.125 -1.135 0.912", "O 1.715 -0.880 -2.161", "O -0.142 0.206 -0.423", "Hf -0.775 1.618 1.113", "O -0.851 -0.199 2.589", "O -2.728 1.020 0.990", "O -1.208 3.004 -0.299", "F 1.507 2.936 -0.059", "O 1.379 1.266 1.770", "O -1.141 -2.069 -1.705", "O 1.350 -3.515 -1.038", "O -0.848 2.857 2.710", "O 2.134 1.703 -2.215", "O -3.274 -0.686 -1.036", "H -1.320 -2.890 1.041", "H 2.683 -1.695 1.470", "H 2.474 -1.345 -2.545", "H -0.146 -0.198 3.255", "H -1.973 -1.546 -1.475", "H -0.368 3.401 -0.592", "H -0.411 0.529 -1.296", "H 1.760 1.920 1.114", "H 1.730 0.364 1.512", "H -1.415 -2.976 -1.909", "H -3.114 0.560 1.749", "H 1.595 -3.871 -1.900", "H -0.772 -1.087 2.116", "H -3.632 -0.156 -1.764", "H -0.298 2.808 3.503", "H 1.905 2.190 -1.363", "H 3.047 1.953 -2.421", "H 1.915 0.112 -2.182", "H -3.067 -0.032 -0.311"], "intermediate 1": ["O 0.615 2.678 -2.054", "Hf 0.454 2.097 -0.136", "O 2.257 1.093 0.025", "O 0.038 1.508 2.023", "O -0.363 0.137 -0.570", "Hf -1.786 -1.223 0.319", "O -3.111 0.342 0.135", "O -1.887 -2.125 -1.549", "O 0.045 -2.537 0.628", "F -3.091 -2.587 1.001", "O -1.273 -0.669 2.271", "O 2.113 -1.138 1.591", "O 0.651 -3.036 -1.976", "O 2.188 -0.695 -2.046", "O 0.870 3.891 0.631", "O -1.768 2.543 -0.112", "H 0.614 2.098 -2.828", "H 3.080 1.587 0.151", "H -0.362 2.188 2.586", "H -3.899 0.394 0.694", "H -2.477 -2.876 -1.700", "H 0.377 -2.874 -0.245", "H -2.073 3.213 0.518", "H -0.816 -1.273 2.873", "H 0.818 -2.043 1.028", "H -0.485 0.640 2.185", "H 2.949 -1.614 1.478", "H -0.281 -2.700 -2.013", "H 1.207 -2.230 -2.063", "H 2.188 -0.174 -2.863", "H 2.325 -0.036 -1.318", "H 0.233 -0.316 -1.194", "H 0.816 4.327 1.490", "H 2.202 -0.319 1.034", "H -2.368 1.727 0.005"], "saddle 2": ["O -0.827 0.469 2.743", "Hf -1.787 1.402 0.922", "O -2.134 2.348 -0.874", "O -1.696 3.084 2.065", "O -1.524 -0.583 0.255", "Hf 0.937 -2.221 0.418", "O 2.338 -3.335 1.321", "O 0.171 -1.846 2.298", "O 1.947 -0.400 0.349", "F -0.440 -3.651 0.032", "O 2.180 -3.049 -1.392", "O 0.074 2.715 -2.261", "O 0.079 -1.405 -1.519", "O -3.708 0.935 1.371", "O 0.377 1.648 0.276", "O 1.353 0.419 -3.011", "H -0.396 -0.451 2.618", "H -3.027 2.585 -1.160", "H -1.488 3.162 3.004", "H 3.024 -3.882 0.917", "H -0.262 0.993 3.329", "H 1.006 0.847 0.303", "H 0.603 -2.258 3.060", "H 3.134 -3.202 -1.298", "H -2.207 -1.232 0.472", "H -0.848 2.681 -1.873", "H 0.260 3.642 -2.472", "H 0.574 -0.726 -2.058", "H 1.206 0.248 -3.954", "H -4.279 1.542 1.861", "H 0.902 1.279 -2.831", "H 2.056 -2.645 -2.266", "H 2.603 -0.246 1.045", "H -0.706 -0.947 -1.093", "H 0.503 2.080 -0.598"], "the products' complex": ["O -1.059 0.066 2.460", "Hf -1.567 1.455 1.021", "O -1.753 2.836 -0.800", "O -1.106 3.176 1.989", "O -1.663 0.048 -0.510", "Hf 1.624 -2.543 0.361", "O 3.432 -2.597 1.242", "O 0.981 -1.483 2.278", "O 1.778 -0.639 -0.549", "F 0.840 -4.230 1.145", "O 2.135 -3.512 -1.334", "O -0.524 2.144 -3.029", "O -0.532 -2.181 -0.103", "O -3.544 1.464 1.421", "O 0.656 1.430 0.516", "O 0.553 -0.348 -2.945", "H 1.674 -1.104 2.838", "H -1.297 2.577 -1.659", "H -0.599 3.945 1.701", "H 3.671 -2.268 2.119", "H -1.734 -0.297 3.051", "H 2.684 -0.369 -0.762", "H 0.167 -0.870 2.351", "H 2.449 -3.089 -2.145", "H -1.531 0.253 -1.446", "H -1.107 2.166 -3.803", "H -0.143 1.226 -3.013", "H -0.988 -1.265 -0.266", "H 0.981 -0.485 -2.056", "H -3.992 2.077 2.019", "H -1.556 3.773 -0.650", "H -0.128 -1.034 -3.001", "H 1.107 0.611 0.114", "H -1.190 -2.763 0.305", "H 1.281 1.830 1.139"], "intermediate 2": ["O 0.982 -1.263 -3.041", "Hf 1.102 0.211 -1.664", "O 1.583 1.866 -0.064", "O -0.532 1.381 -2.261", "O -0.051 -0.564 -0.204", "Hf -1.229 0.000 1.282", "O -1.140 -1.711 2.395", "O -2.675 -0.266 -2.517", "O -1.703 1.867 0.025", "F -2.709 0.832 2.423", "O 0.330 1.067 2.142", "O 2.799 -0.770 -0.517", "O 1.207 -2.986 2.663", "O -2.947 -0.847 0.044", "O 2.522 1.254 -2.715", "O 2.525 -0.635 2.080", "H 0.376 -2.012 -2.957", "H 1.132 1.701 0.815", "H -2.906 -0.632 -0.940", "H -3.856 -0.673 0.333", "H -0.415 2.078 -2.922", "H -2.636 2.103 -0.083", "H 1.778 0.003 2.186", "H 1.372 2.776 -0.319", "H -1.307 1.797 -0.901", "H -1.909 0.370 -2.518", "H 2.730 -0.724 0.494", "H -1.740 -1.880 3.134", "H 0.306 -2.573 2.557", "H -3.421 0.229 -2.888", "H 0.204 1.657 2.898", "H 1.283 -3.617 1.932", "H 3.122 1.964 -2.456", "H 3.696 -0.489 -0.752", "H 2.129 -1.510 2.316"], "saddle 3": ["O 1.301 -1.227 -2.173", "Hf 1.655 0.533 -0.774", "O 1.662 2.178 0.477", "O 0.503 1.826 -2.252", "O -0.309 -0.043 -0.247", "Hf -2.080 0.960 0.206", "O -2.082 -0.407 2.008", "O -3.302 -0.246 -0.825", "O -1.839 2.380 -1.271", "F -3.540 1.886 1.233", "O -0.708 2.263 1.466", "O 2.622 -0.671 0.554", "O -0.524 -2.399 -0.887", "O -0.879 -2.685 1.757", "O 3.240 0.939 -1.947", "O 1.638 -2.024 2.657", "H 2.070 -1.757 -2.432", "H 2.353 2.262 1.149", "H 0.945 2.599 -2.634", "H -1.632 -1.322 1.942", "H -3.062 -0.954 -1.437", "H -0.420 2.115 -1.944", "H -2.900 -0.521 2.515", "H 0.256 2.303 1.133", "H -2.516 2.474 -1.956", "H -0.755 -2.693 0.765", "H 2.007 -1.495 1.896", "H -1.331 -2.562 -1.395", "H 0.588 -1.860 -1.767", "H 0.023 -2.495 2.116", "H -0.989 3.171 1.654", "H -0.496 -1.111 -0.515", "H 3.367 0.922 -2.904", "H 3.544 -0.937 0.433", "H 1.590 -1.401 3.397"]}, "run_times": ["search by a learned potential (OrbMol-v2) plus a model of solvation (35 atoms): 928 s on 32 vCPUs (Intel Xeon).", "convergence of saddles, with the descents to their ends, by B3LYP-D4 in C-PCM water, in PySCF, 14 runs (35 atoms): 741 to 2,236 s each on 16 vCPUs (AMD EPYC, Intel Xeon).", "relaxation of the lowest candidates by B3LYP-D4 in C-PCM water, in PySCF, 11 runs (35 atoms): 326 to 1,540 s each on 16 vCPUs (AMD EPYC, Intel Xeon).", "search by a learned potential (OrbMol-v2) plus a model of solvation, 5 runs (15 to 35 atoms): 150 to 2,238 s each on 16 vCPUs (AMD EPYC, Intel Xeon).", "vibrations by B3LYP-D4 in C-PCM water, in PySCF, 7 runs (35 atoms): 1,678 to 3,482 s each on 32 vCPUs (AMD EPYC, Intel Xeon).", "def2-TZVPD single points in PySCF, in four functionals in SMD water, and in ωB97M-V also in C-PCM and a vacuum, 20 runs (35 atoms): 1,310 to 2,852 s each on 8 vCPUs (AMD EPYC, Intel Xeon).", "relaxation of the lowest candidates by B3LYP-D4 in C-PCM water, in PySCF (15 atoms): 427 s on 8 vCPUs (AMD EPYC).", "vibrations by B3LYP-D4 in C-PCM water, in PySCF, 2 runs (15 to 20 atoms): 299 to 311 s each on 16 vCPUs (AMD EPYC, Intel Xeon).", "relaxation of the lowest candidates by B3LYP-D4 in C-PCM water, in PySCF, 8 runs (2 to 20 atoms): 12 to 297 s each on 4 vCPUs (AMD EPYC, Intel Xeon).", "search by a learned potential (OrbMol-v2) plus a model of solvation, 3 runs (2 to 9 atoms): 11 to 290 s each on 4 vCPUs (AMD EPYC).", "vibrations by B3LYP-D4 in C-PCM water, in PySCF, 3 runs (2 to 9 atoms): 7 to 174 s each on 4 vCPUs (AMD EPYC).", "def2-TZVPD single points in PySCF, in four functionals in SMD water, and in ωB97M-V also in C-PCM and a vacuum, 5 runs (2 to 20 atoms): 11 to 422 s each on 4 vCPUs (AMD EPYC)."]}